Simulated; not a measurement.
{"film": "Ru", "face": "Ru(0001)", "precursor": "Ru3(CO)12", "co_reactants": ["HCOOH"], "about": "A calculated cycle of thermal atomic layer deposition (ALD), in growth on one face of the film itself, so it says nothing of nucleation on another material. Its values are calculated, and use a measurement only where they say so. The precursor and the process may never have been tried, and volatility wasn't calculated. * marks an adsorbed species, (g) a gas and (s) a solid. Formulas show which atoms are joined, and no multiple bonds.", "caveat": "In rev-vdW-DF2's tests of this slab with Cl, CO and an adatom, a finer k-mesh than the energies' moved an energy of adsorption by up to 0.01 eV (0.5%), a wider cell (where the site was the same) by 0.01 eV (0.6%), and more held layers by 0.07 eV (3.3%), where the percentages are of those energies' mean size.", "series": ["Thermal ALD on Ru(0001) with HCOOH, in which the metal's precursor changes", "Thermal ALD on Ru(0001) from Ru3(CO)12, in which the co-reactant changes", "Thermal ALD from Ru3(CO)12 and HCOOH, in which the film or its face changes"], "conditions": "Ru3(CO)12 at 10 Pa for 2 s, then HCOOH at 100 Pa for 10 s, each followed by 5 s in vacuum. Single Ru(CO)4 units are in equilibrium with larger molecules, which are taken to land as such units with no barrier.", "method": {"slab": "The slab was cut from the crystal at rev-vdW-DF2's lattice (a = 2.711, c = 4.276 Å), and is 6.4 Å thick, with its lowest 50% of atoms held.", "dft": "Plane-wave PAW DFT in our DFT code. Each adsorbed fragment and each step was calculated alone on a slab about 11 to 14 Å wide. Learned potentials proposed poses and paths, and rev-vdW-DF2 gave the structures and the adsorbates' harmonic vibrations. r²SCAN+rVV10, optB88-vdW and RPBE are single points on those. optB88-vdW is close kin to rev-vdW-DF2, so their agreement shows little. RPBE has no dispersion, and can leave a molecule unbound on those structures, which acts as a false barrier to its landing, so its kinetics means little for bulky precursors.", "network": "The steps were listed by rule: the loss of each ligand, the scissions of small fragments, chosen transfers of H and of ligands, and the ways to volatile products. A step outside that list may be faster. A metal complex or silane that any of our cycles doses is taken only in the pose in which it lands, even where a step makes it on the face. Some have a form that is lower by 0.2 to about 2 eV, so such a step can be far too slow. No step here joins C* to C2*, which can matter. ", "rates": "Harmonic transition-state theory, on the adsorbates' own modes less a saddle's lowest, with those under 50 cm⁻¹ raised to that, and ideal gases with their full entropy. There's no tunnelling, and equivalent paths count once. Diffusion and a molecule's landing in its adsorbed state are assumed to have no barrier. An atom joins or leaves a solid, with no barrier, as a bare adatom. On a flat face a lone one usually lies well above the solid, so the last ligand may leave more easily at a real step or island. A metal atom can also do so with one of the face's O, as at a kink, and in a further run with one halogen. Either can give etching, which may or may not be real. Where DFT's layers of a compound film's own elements, or of Al or Zn, gather into islands, atoms also pass straight between those and the solids, which can speed etching as well as growth, though a step's values are a lone adatom's. Other atoms first have to leave theirs.", "simulation": "Our own mean-field rate equations, with 15 sites a nm² and nothing fitted to measurements, ran from the clean face for up to 100 cycles. Residues can go on building up for thousands, so even a growth that isn't marked as still changing may later fall, or stop. By-products never return, one with a metal, Si or B but no C or H leaves no faster than its vapour pressure in that functional allows (where it isn't also a reactant, and the calculated solids and 100 Pa of O2 can make it up; RPBE's is often many powers of ten above the others', and can give false etching), and the face keeps its structure. In a cycle, residues stay on top and block the face, and a solid that their chemical potentials favour is only noted. The precursor was also run by itself, on the steps that all its cycles on this face share, and once more with its metal's carbides, nitrides, oxides and phosphides free to grow and one atomic layer of the film within reach. Any carbon of its own can also become graphite, with no barrier, in a third such run, and in no other. In those three its own O, and its N except on a nitride, are crowded as its other fragments are. No other solid has a surface of its own, so the model can miss the growth of an oxide that ends a real window. The cycles ended sooner only where they repeated exactly, or were very slow to integrate. Any others are marked as still changing if their deposit varied by over 5% plus 0.005 atoms a nm² in the last 30, unless they swing. A swing's mean can depend on the time steps. Bare foreign adatoms that are under 1e-20 a site name no solid, unless the face also holds islands of them, or bare carbon chains.", "crowding": "A fragment's binding weakens as in DFT's layers of it, or of one with the same two or more atoms other than H, and steeply beyond the densest, which a small cell can make too sharp for a large ligand. Any other, and NH3, is raised by the layer's spreading pressure times its van der Waals footprint, and if it's volatile by at most its binding. Any attraction in DFT's layers is left out, unless single atoms gather into islands. A gas with a calculated vapour pressure counts as volatile above 1e-4 Pa, a sharp switch that can itself start or stop the growth. Only this cycle's own layers lend their curves, so another cycle on this face may crowd the same fragment differently. A molecule that may lie on top of the layer takes almost no room, so one that evaporates slowly can pile up past a layer. A metal complex's saddle is raised as its reactants are, and any other by the mean of its two sides. There are no hydrogen bonds between unlike species, so NH3 and H2O are hindered too much. In 5678 of our rev-vdW-DF2 calculations of a fragment or a saddle in a layer of another, made after this rule was chosen, the mean rise was 0.52 eV, and 0.80 eV by this rule, whose mean error was 0.50 eV (77% of the rises' mean size). 40% of those layers were of O, CO, Cl or F, and 75% on pure metals. A full layer can jam, since a step's products need their whole size in it, which can give a false lack of growth. Growth can be very sensitive to those sizes: making one residue 7% smaller cut one cycle's a hundredfold, and giving fragments that differ only in H their own sizes, in place of one, moved some onsets by over 200 K, in several functionals alike. The model also assumes that H crowds only H, that bare metal atoms crowd only each other, that a co-reactant's own O, N, halogen, Si, B, Al or Zn species crowd only each other (but for O beside a halide or oxide precursor), and that all the rest crowd each other. In DFT's layers those groups do crowd each other. The assumption stands in for a real layer's defects and for reactions on top of it, so the groups' amounts can add up to more than a real face holds. One further run has a single group."}, "checks_against_measurements": ["This model missed our pass mark against published processes (70% of each outcome right, and temperatures within 50 K, better than guessing their median and 75% in order). So did an earlier version, whose cases guided its changes. It ran at its own doses, on flat faces, and is fitted to no case, but wasn't built blind to any. Growth counted, self-limited or not, at any temperature that the paper tried, unless one foreign solid stayed favoured. The figures are rev-vdW-DF2's. Its new cases are too few for a pass. Of 6 processes that grew the metal, it grew it in 3, but all of those are just old cases with one more dose. In 6 that grew an oxide or a nitride, it grew no metal, but nothing else either. For 7 precursors, its temperatures of decomposition were a mean 219 K from the published ones (42% of the absolute temperature; +162 K with its sign), or 120 K (23%; +40 K) if their carbon can become graphite, against 85 K for guessing their median. Many of the published ones are only upper bounds, and one is disputed. On the old cases, which are no test of the changes, it grew the metal in 19 of the 24 that did (RPBE in 4, and rev-vdW-DF2 in 2 if every adsorbate crowds every other), and wrongly in 3 of the 11 that didn't. It was off by 78 K (16%; +58 K) in 18 lowest reported temperatures of growth, against 47 K for guessing, and by 267 K (50%; +255 K) in 8 of decomposition, or 126 K (24%; +37 K) with graphite, against 86 K. Temperatures outside 50 to 650 °C count as those ends, and without graphite 9 of the 15 precursors didn't decompose below 650 °C. Most of the processes that grew the metal burn the ligands of Ru, Rh or Ir, and none confirms the model's growth from a chloride, or of a silicide or an aluminide.", "Against the tabulated enthalpies of 26 whole reactions of 12 precursors (halides, carbonyls and RuO₄), for each molecule of precursor, the mean absolute error was 1.57 eV (47% of the mean size) in rev-vdW-DF2, 1.59 (47%) in r²SCAN+rVV10, 1.94 (57%) in optB88-vdW and 1.76 (52%) in RPBE. Every one was too far uphill in every method, so the methods' spread doesn't show this error. VASP repeated three of them in all but RPBE, and was a further 0.05 to 0.36 eV uphill (2% to 13% of the error). In rev-vdW-DF2, 93 differences between them of over 0.3 eV (5.1 on average) were 15% off, and 95% had the right sign. So rev-vdW-DF2 missed our pass mark (0.5 eV and 15%). For 3 that burn two precursors' ligands, the mean absolute error was 5.53 eV (8.9% of the mean size) in rev-vdW-DF2, 4.46 (7.1%) in r²SCAN+rVV10, 5.67 (9.1%) in optB88-vdW and 4.88 (7.8%) in RPBE. So rev-vdW-DF2 missed our pass mark (the same).", "Against 15 barriers of small molecules on Ru, Rh, Ir and NiAl, derived from measurements (three are those of functionals that match molecular beams, one of them RPBE), the mean absolute error was 0.41 eV (46% of the mean size) in rev-vdW-DF2, 0.50 (55%) in r²SCAN+rVV10, 0.35 (39%) in optB88-vdW and 0.16 (18%) in RPBE. On average rev-vdW-DF2 put the 7 from the gas 0.56 eV (77%) too low, the 5 splittings on the surface 0.29 eV (31%) too low and the 3 recombinations 0.28 eV (22%) too high. In rev-vdW-DF2, 29 differences between them of over 0.2 eV (0.87 on average) were 58% off, and 86% had the right sign. So rev-vdW-DF2 missed our pass mark (0.2 eV and 25%, with differences under 50% off and 85% right in sign). RPBE met it. Trends between faces are barely tested. No measured case had a halogen, a precursor or a large ligand, or was on Mo or a silicide.", "Against 9 binding energies of H, O and small molecules on Ru, Rh and Ir, derived from measurements, the mean absolute error was 0.33 eV (29% of the mean size) in rev-vdW-DF2, 0.49 (43%) in r²SCAN+rVV10, 0.33 (29%) in optB88-vdW and 0.29 (25%) in RPBE. In rev-vdW-DF2, all of them were too strong. RPBE's error is mostly that of NH₃ and two alkanes, which it binds too weakly or not at all. In rev-vdW-DF2, 7 differences between them of over 0.2 eV (0.61 on average) were 25% off, and 100% had the right sign. So rev-vdW-DF2 missed our pass mark (0.2 eV and 25%, with differences under 50% off and 85% right in sign). Trends between faces are barely tested. No measured case had a halogen, a precursor or a large ligand, or was on Mo or a compound."], "this_network": {"fragments": 39, "steps": {"with a saddle": 62, "with no saddle on their lowest proposed path": 2, "with an estimated top": 1}, "layers": 11}, "how_steps_are_given": "Each functional's list is the reaction energy and the barrier (electronic, in eV), and log10 of the rate constant per second at 200, 300 and 400 °C. All are for the bare face, and count from reactants that lie apart, so crowding changes them. A rate is the constant times each reactant's coverage, and a landing's is for one site at its dose's pressure. The bonds and the prefactor are rev-vdW-DF2's, and the prefactor goes with the electronic barrier at 300 °C. The lists of fastest steps rank only scissions, chosen transfers and desorption, and not additions or most other reverse steps, which may be faster.", "cycle": {"simulation": "rev-vdW-DF2's at 75 °C", "outcome": "unlimited growth", "its last cycle's balance for each Ru atom, to two figures, without traces but with side reactions, which an endless supply of gas can make huge": "0.33 Ru3(CO)12(g) + 56 HCOOH(g) → Ru(s) + 53 CO2(g) + 7.4 CO(g) + 53 H2(g) + 3.4 H2O(g)", "route": "One closed route along that cycle's net flows, for one unit of Ru. Others run beside it, so its net reaction needn't be the balance. On balance this route takes up no HCOOH.", "net": {"reaction": "1/3 Ru3(CO)12(g) → Ru(s) + 4 CO(g)", "electronic energy, and free energy at 200, 300 and 400 °C with each gas at 1 bar, in eV": {"rev-vdW-DF2": [3.2, 0.4, -0.13, -0.66], "r²SCAN+rVV10": [3.44, 0.64, 0.11, -0.41], "optB88-vdW": [3.18, 0.38, -0.15, -0.68], "RPBE": [2.75, -0.05, -0.58, -1.11]}, "agreement": "The functionals disagree on the sign at 300 °C, where they differ by up to 0.69 eV, or 285% of its mean size.", "by_other_methods": {"about": "Enthalpy at 298 K, partly from measurement. The gases and the solid's free atoms are in each method, in Gaussians, with rev-vdW-DF2's vibrations. The atoms condense by their elements' measured enthalpies of sublimation (CRC Handbook, 2000), and a compound forms from its elements in rev-vdW-DF2. It has no spin–orbit coupling, whose lowering of a heavy atom would put deposition further downhill. No rate or simulation uses it. Against the tabulated enthalpies of 12 reductions of gaseous halides and oxides by H₂, the mean absolute error was 0.46 eV (20% of the mean size) in ωB97M-V, 0.55 (23%) in ωB97M(2) and 0.35 (15%) in CCSD(T). So ωB97M-V missed our pass mark (0.5 eV and 15%). On the 26 reactions by which the slabs' methods were checked, the mean absolute error was 0.72 eV (21% of the mean size) in ωB97M-V, 0.85 (25%) in ωB97M(2) and 0.32 (9.4%) in CCSD(T). On the 3 that burn ligands, the mean absolute error was 1.68 eV (2.7% of the mean size) in ωB97M-V, 1.68 (2.7%) in ωB97M(2) and 0.32 (2.1%) in CCSD(T) (on the 1 that gave a value). No scored case had Rh or Ir.", "enthalpy_at_25_°C_eV": {"ωB97M-V": 1.38, "ωB97M(2)": 2.49}}}, "doses": [{"dose": "Ru3(CO)12", "sum": "1/3 Ru3(CO)12(g) → Ru(s) + 4 CO(g)", "steps": [{"step": "Ru3(CO)12(g) → 3 Ru(CO)4*", "times": "1/3", "rev-vdW-DF2": [-8.9, 0.0, 3.5, 3.4, 1.7], "r²SCAN+rVV10": [-10.4, 0.0, 3.5, 3.5, 3.3], "optB88-vdW": [-8.04, 0.0, 3.5, 3.4, 1.8], "RPBE": [-4.17, 0.0, -3.2, -6.9, -9.4]}, {"step": "Ru(CO)4* → Ru(CO)3* + CO*", "rev-vdW-DF2": [-0.49, 0.24, 11.0, 11.5, 11.9], "r²SCAN+rVV10": [-0.46, 0.36, 9.8, 10.5, 11.0], "optB88-vdW": [-0.59, 0.1, 12.5, 12.8, 12.9], "RPBE": [-0.72, 0.0, 13.0, 13.1, 13.1], "bonds_at_the_saddle": "Ru–O 2.75 Å", "log10_prefactor": 13.6}, {"step": "Ru(CO)3* → Ru(CO)2* + CO*", "note": "Its top isn't a converged saddle, but is held where a learned potential's was.", "rev-vdW-DF2": [-0.11, 0.21, 11.0, 11.3, 11.6], "r²SCAN+rVV10": [-0.18, 0.24, 10.7, 11.1, 11.4], "optB88-vdW": [-0.08, 0.23, 10.8, 11.2, 11.5], "RPBE": [-0.05, 0.26, 10.4, 10.9, 11.2], "log10_prefactor": 13.2}, {"step": "Ru(CO)2* → Ru(CO)* + CO*", "rev-vdW-DF2": [0.18, 0.41, 9.1, 9.9, 10.5], "r²SCAN+rVV10": [0.25, 0.51, 8.0, 9.0, 9.7], "optB88-vdW": [0.07, 0.33, 10.0, 10.6, 11.1], "RPBE": [-0.23, 0.13, 12.1, 12.4, 12.6], "bonds_at_the_saddle": "Ru–O 3.27 Å", "log10_prefactor": 13.5}, {"step": "Ru(CO)* → Ru* + CO*", "rev-vdW-DF2": [-0.19, 0.27, 10.0, 10.5, 10.9], "r²SCAN+rVV10": [-0.21, 0.27, 9.9, 10.5, 10.8], "optB88-vdW": [-0.22, 0.26, 10.1, 10.5, 10.9], "RPBE": [-0.22, 0.31, 9.6, 10.2, 10.6], "bonds_at_the_saddle": "Ru–C 2.84 Å", "log10_prefactor": 12.9}, {"step": "CO* → CO(g)", "times": "4", "rev-vdW-DF2": [2.03, 2.03, -5.3, -1.7, 0.8], "r²SCAN+rVV10": [2.22, 2.22, -7.3, -3.4, -0.6], "optB88-vdW": [1.99, 1.99, -4.8, -1.3, 1.1], "RPBE": [1.65, 1.65, -1.2, 1.7, 3.7], "log10_prefactor": 16.2}, {"step": "Ru* → Ru(s)", "reaction_energy_eV": {"rev-vdW-DF2": -1.34, "r²SCAN+rVV10": -1.37, "optB88-vdW": -1.26, "RPBE": -1.24}}]}]}, "competing_reactions": {"fastest_steps_of_each_reactant_and_ligand": {"Ru(CO)4*": [{"step": "Ru(CO)4* → Ru(CO)3* + CO*", "values": "as above"}, {"step": "Ru(CO)4* → Ru(CO)4(g)", "rev-vdW-DF2": [4.19, 4.19, -25.0, -17.3, -11.9], "r²SCAN+rVV10": [4.85, 4.85, -32.2, -23.2, -16.9], "optB88-vdW": [3.91, 3.91, -22.1, -14.8, -9.8], "RPBE": [2.11, 2.11, -3.0, 1.0, 3.7], "log10_prefactor": 19.5}], "HCOOH*": [{"step": "HCOOH* → HCOO* + H*", "rev-vdW-DF2": [-1.07, 0.31, 11.7, 12.0, 12.2], "r²SCAN+rVV10": [-1.23, 0.32, 11.6, 11.9, 12.1], "optB88-vdW": [-1.06, 0.33, 11.6, 11.9, 12.1], "RPBE": [-0.86, 0.39, 10.9, 11.4, 11.7], "bonds_at_the_saddle": "O–H 1.45 Å", "log10_prefactor": 14.7}, {"step": "HCOOH* → COOH* + H*", "rev-vdW-DF2": [-0.73, 0.22, 10.9, 11.1, 11.2], "r²SCAN+rVV10": [-0.86, 0.06, 12.6, 12.6, 12.5], "optB88-vdW": [-0.64, 0.34, 9.6, 10.1, 10.4], "RPBE": [-0.55, 0.55, 7.4, 8.3, 8.8], "bonds_at_the_saddle": "C–H 1.35 Å", "log10_prefactor": 13.1}, {"step": "HCOOH* → HCO* + OH*", "rev-vdW-DF2": [-0.51, 0.26, 9.7, 10.1, 10.4], "r²SCAN+rVV10": [-0.65, 0.23, 10.1, 10.4, 10.7], "optB88-vdW": [-0.46, 0.25, 9.8, 10.2, 10.5], "RPBE": [-0.05, 0.57, 6.5, 7.4, 8.1], "bonds_at_the_saddle": "C–O 1.95 Å", "log10_prefactor": 12.4}, {"step": "HCOOH* → HCOOH(g)", "rev-vdW-DF2": [0.84, 0.84, 8.0, 9.4, 10.4], "r²SCAN+rVV10": [1.02, 1.02, 6.1, 7.8, 9.0], "optB88-vdW": [0.86, 0.86, 7.7, 9.2, 10.2], "RPBE": [0.19, 0.19, 13.0, 13.1, 13.1], "log10_prefactor": 16.8}], "CO*": [{"step": "CO* → CO(g)", "values": "as above"}, {"step": "CO* → C* + O*", "rev-vdW-DF2": [-0.25, 2.03, -8.7, -5.1, -2.5], "r²SCAN+rVV10": [-0.44, 2.07, -9.1, -5.4, -2.8], "optB88-vdW": [-0.18, 2.13, -9.8, -5.9, -3.2], "RPBE": [0.21, 2.42, -12.9, -8.5, -5.4], "bonds_at_the_saddle": "C–O 1.77 Å", "log10_prefactor": 12.8}]}, "the_precursor_alone": {"about": "One dose and purge of the precursor on the clean face at 400 °C, in rev-vdW-DF2's simulation.", "gases_given_off_less_taken_up_per_nm2": {"CO(g)": 560000, "Ru(CO)4(g)": -140000, "Ru3(CO)12(g)": -1600}, "left_on_each_nm2": {}, "one_of_its_routes": "Ru(CO)4(g) → Ru(s) + 4 CO(g)", "steps": [{"step": "Ru(CO)4(g) → Ru(CO)4*", "rev-vdW-DF2": [-4.19, 0.0, 0.7, 2.8, 3.7], "r²SCAN+rVV10": [-4.85, 0.0, -1.1, 1.3, 2.9], "optB88-vdW": [-3.91, 0.0, 0.6, 2.7, 3.7], "RPBE": [-2.11, 0.0, 3.7, 3.7, 3.7]}, {"step": "Ru(CO)4* → Ru(CO)3* + CO*", "values": "as above"}, {"step": "Ru(CO)3* → Ru(CO)2* + CO*", "values": "as above"}, {"step": "Ru(CO)2* → Ru(CO)* + CO*", "values": "as above"}, {"step": "Ru(CO)* → Ru* + CO*", "values": "as above"}, {"step": "CO* → CO(g)", "times": "4", "values": "as above"}, {"step": "Ru* → Ru(s)", "values": "as above"}]}, "by_thermodynamics": {"about": "Each reactant's most favourable overall reaction by itself or with the film, whatever its rate, among the calculated solids and this network's gases, by rev-vdW-DF2's free energy at 300 °C.", "Ru3(CO)12": {"reaction": "Ru3(CO)12(g) → 3 Ru(s) + 6 C(s) + 6 CO2(g)", "electronic energy, and free energy at 200, 300 and 400 °C with each gas at 1 bar, in eV": {"rev-vdW-DF2": [-5.62, -7.98, -8.47, -8.93], "r²SCAN+rVV10": [-5.62, -7.99, -8.47, -8.94], "optB88-vdW": [-5.04, -7.4, -7.89, -8.35], "RPBE": [-4.58, -6.95, -7.43, -7.9]}, "agreement": "The functionals agree on the sign at 300 °C, where they differ by up to 1.04 eV, or 13% of its mean size."}, "HCOOH": {"reaction": "HCOOH(g) → 3/4 CO2(g) + 1/4 CH4(g) + 1/2 H2O(g)", "electronic energy, and free energy at 200, 300 and 400 °C with each gas at 1 bar, in eV": {"rev-vdW-DF2": [-0.48, -0.78, -0.84, -0.9], "r²SCAN+rVV10": [-0.51, -0.81, -0.87, -0.93], "optB88-vdW": [-0.5, -0.8, -0.86, -0.92], "RPBE": [-0.62, -0.92, -0.98, -1.04]}, "agreement": "The functionals agree on the sign at 300 °C, where they differ by up to 0.14 eV, or 16% of its mean size."}}, "decomposition_in_the_gas": {"method": "Single points in Gaussian bases in our DFT code, on PBE0-D3(BJ) structures, for the single steps that a search with the learned potential OrbMol-v2 found likeliest. Saddles have transition-state theory's rates, and bonds that break without one a ceiling, from rejoining at every collision. The rates are for 10 Pa of the vapour in 100 Pa of N2, and are forward ones alone, so less is lost where the products rejoin. Surfaces, chains and routes of several steps aren't counted, and can be far faster. Against 5 measured rates of silanes' and aluminium alkyls' eliminations at high pressure, the rates were off by a mean factor of 18.1 in ωB97M-V, 19.8 in PBE0-D3(BJ) and 86.0 in r²SCAN-D4. As free-energy barriers, in ωB97M-V, 8 differences between them of over 0.2 eV (0.68 on average) were 29% off, and 100% had the right sign. So ωB97M-V missed our pass mark (tenfold, with differences under 50% off and 85% right in sign). No transition metal's rate was checked, nor the slowing at low pressure. These rates aren't in the simulation.", "Ru3(CO)12": {"fastest_at_400_°C": "Ru(CO)4 → Ru(CO)3 + CO", "log10 of a ceiling on the calculated channels' forward rate per second at 200, 300 and 400 °C": {"ωB97M-V": [-1.8, 1.8, 3.9], "PBE0-D3(BJ)": [0.5, 3.7, 4.4], "r²SCAN-D4": [1.1, 4.1, 5.3], "ωB97M(2)": [-1.0, 2.4, 4.8]}, "notes_on_the_results": {"doubts": ["The splitting of Ru3(CO)12 isn't counted as decomposition. In ωB97M-V, under 0.1% of the formula units in 10 Pa are single Ru(CO)4 at 100 °C, and 94.7% at 400 °C. The total lacks their reactions with each other, and the oligomers' own channels, but for a neutral ligand's loss."]}}, "HCOOH": {"fastest_at_400_°C": "HCOOH → H2O + CO", "log10 of the calculated channels' forward rate per second at 200, 300 and 400 °C": {"ωB97M-V": [-18.4, -13.1, -9.4], "PBE0-D3(BJ)": [-18.0, -12.8, -9.1], "r²SCAN-D4": [-16.7, -11.7, -8.2], "ωB97M(2)": [-18.3, -13.0, -9.3], "CCSD(T)": [-18.4, -13.1, -9.3]}}}}, "simulated_growth": {"about": "Simulated every 25 °C. Growth is the metal's atoms a nm² in the last cycle, and counts from 0.15. It's unlimited, as in chemical vapour deposition, if it's over 30 or if a dose of the precursor by itself still deposits over a quarter as much after 200 to 1,900 s of it, on the shared steps, which lack any traps or routes that this cycle's add. That deposit may then still be changing, by tenfold or more. What one reactant deposits otherwise is named at about that share, and etching is a net loss of the metal. Such rates assume an endless supply of gas. Self-limited growth needn't be saturated, since the cycle may clear the residues that stop a reactant by itself. A window is where growth is self-limited, the metal's share of the deposit is within 9 at.% of the film's, the precursor doesn't go on depositing with its residues, and no foreign solid is named. One is named only if it's favoured at the end of every dose (in unlimited growth, of the precursor's), among the elements and the incomplete set of compounds, nearly all binary, that were calculated. The face also has to hold over one atom a nm² of each of its foreign elements, even if only in whole ligands, so a solid may be favoured within a window too. Of several, the one that gains most for each of its atoms is named, though another may be more stable. All four functionals put every checked deposition from a halide, a carbonyl or RuO4 too far uphill, by about half of its enthalpy's mean size, so a lack of growth, or etching, may be false even where they agree.", "doubt": "The precursor's carbon has no sink in the model's main runs, so any that stays shuts the face, and limits the growth by assumption. A lack of deposition by the precursor alone, or a window's upper end, is therefore no sign that it's stable. In the other limit, if its carbon can also become graphite with no barrier, which may be too easy, the precursor alone first goes on depositing at 100 °C in rev-vdW-DF2. Only bare C atoms and chains become graphite, so any other fragments can jam the face, and delay that by over 100 K.", "rev-vdW-DF2": {"outcomes": {"50 °C": "no growth of Ru", "75 to 100 °C": "unlimited growth", "125 °C": "unlimited growth, with solid C favoured", "150 to 225 °C": "unlimited growth", "250 to 650 °C": "unlimited growth, with solid C favoured"}, "°C": [100, 150, 200, 250, 300, 350, 400], "Ru in a cycle": [1.8, 39, 1200, 18000, 160000, 190000, 140000], "Ru from the precursor alone, with no sink for its carbon": [1.7, 39, 1200, 18000, 160000, 190000, 140000], "Ru from the precursor alone, if its residues can form solids, and its carbon graphite, with no barrier": [1.7, 39, 1200, 18000, 160000, 190000, 140000], "C left in broken ligands by its first dose": [0, 0, 0, 0, 0, 0, 0], "at_50_°C_where_the_cycles_give_no_growth": {"left_on_each_nm2": {"CO*": 12, "O*": 10, "H*": 9.4}, "most_limiting_step": "Ru(CO)* → Ru* + CO*, in the dose and purge of HCOOH. Its barrier on the bare face is 0.27 eV. Made ten times faster both ways, it raises the growth a few cycles later from 0.0011 to 0.0095, the most of 10 tried that pile up no residue. Over the last 20 of 200 more cycles the mean growth is 0.0092 with that haste, and 0.0011 without. It makes a bare adatom, which real growth may not need."}}, "r²SCAN+rVV10": {"outcomes": {"50 to 75 °C": "no growth of Ru", "100 to 275 °C": "unlimited growth", "300 to 650 °C": "unlimited growth, with solid C favoured"}, "°C": [100, 150, 200, 250, 300, 350, 400], "Ru in a cycle": [0.2, 4.6, 87, 1800, 22000, 170000, 220000], "Ru from the precursor alone, with no sink for its carbon": [0.059, 4.5, 86, 1800, 22000, 170000, 220000], "Ru from the precursor alone, if its residues can form solids, and its carbon graphite, with no barrier": [0.059, 4.5, 86, 1800, 22000, 170000, 220000], "C left in broken ligands by its first dose": [0, 0, 0, 0, 0, 0, 0.009], "at_75_°C_where_the_cycles_give_no_growth": {"left_on_each_nm2": {"O*": 14, "H*": 13, "CO*": 12}, "most_limiting_step": "Ru(CO)* → Ru* + CO*, in the dose and purge of HCOOH. Its barrier on the bare face is 0.27 eV. Made ten times faster both ways, it raises the growth a few cycles later from 0.0053 to 0.0098, the most of 11 tried that pile up no residue. Over the last 20 of 200 more cycles the mean growth is 0.0098 with that haste, and 0.0053 without. It makes a bare adatom, which real growth may not need."}}, "optB88-vdW": {"outcomes": {"50 °C": "no growth of Ru", "75 to 300 °C": "unlimited growth, with solid C favoured", "325 to 375 °C": "unlimited growth", "400 to 650 °C": "unlimited growth, with solid C favoured"}, "°C": [100, 150, 200, 250, 300, 350, 400], "Ru in a cycle": [2.4, 130, 3200, 42000, 250000, 200000, 140000], "Ru from the precursor alone, with no sink for its carbon": [2.2, 130, 3200, 42000, 250000, 200000, 140000], "Ru from the precursor alone, if its residues can form solids, and its carbon graphite, with no barrier": [2.2, 130, 3200, 42000, 250000, 200000, 140000], "C left in broken ligands by its first dose": [0, 0, 0, 0, 0, 0, 0], "at_50_°C_where_the_cycles_give_no_growth": {"left_on_each_nm2": {"CO*": 12, "O*": 9.8, "H*": 3.9}, "most_limiting_step": "CO* → CO(g), in the dose and purge of HCOOH. Its barrier on the bare face is 1.99 eV. Made ten times faster both ways, it raises the growth a few cycles later from 0.046 to 0.24, the most of 13 tried that pile up no residue. Over the last 20 of 200 more cycles the mean growth is 0.24 with that haste, and 0.046 without."}}, "RPBE": {"outcomes": {"50 to 650 °C": "unlimited growth"}, "°C": [100, 150, 200, 250, 300, 350, 400], "Ru in a cycle": [1200, 21000, 140000, 160000, 150000, 140000, 140000], "Ru from the precursor alone, with no sink for its carbon": [1200, 21000, 140000, 160000, 150000, 140000, 140000], "Ru from the precursor alone, if its residues can form solids, and its carbon graphite, with no barrier": [1200, 21000, 140000, 160000, 150000, 140000, 140000], "C left in broken ligands by its first dose": [0, 0, 0, 0, 0, 0, 0]}, "rev-vdW-DF2, if every adsorbate crowds every other": {"50 °C": "no growth of Ru", "75 to 450 °C": "unlimited growth", "475 to 650 °C": "unlimited growth, with solid C favoured"}}, "one_simulated_cycle": {"about": "Cycle 17 of rev-vdW-DF2's simulation at 75 °C, on each nm². Only the largest amounts are given.", "doses": [{"dose": "Ru3(CO)12", "gases_given_off_less_taken_up": {"CO(g)": 1.3, "H2(g)": 0.64, "CO2(g)": 0.38, "Ru3(CO)12(g)": -0.14}, "left_after_its_purge": {"CO*": 11, "O*": 9.5, "H*": 4.0, "Ru(CO)4*": 0.22}}, {"dose": "HCOOH", "gases_given_off_less_taken_up": {"HCOOH(g)": -20, "CO2(g)": 18, "H2(g)": 18, "CO(g)": 1.3, "H2O(g)": 1.2, "Ru3(CO)12(g)": 0.025}, "left_after_its_purge": {"CO*": 12, "O*": 9.9, "H*": 5.3}}]}, "simulated_window_up_to_400_°C": {"rev-vdW-DF2": "none", "r²SCAN+rVV10": "none", "optB88-vdW": "none", "RPBE": "none", "agreement": "No functional has one.", "rev-vdW-DF2, if every adsorbate crowds every other": "none"}}